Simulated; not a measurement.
{"formula": "Rb2EuCl4", "space_group": "I4/mmm", "property": "effective masses", "method": {"name": "r²SCAN+rVV10 without spin–orbit coupling or phonons, as the bare bands' conductivity masses, averaged over each edge's carriers at 300 K", "program": "The DFT code and BoltzTraP2 26.3.1", "known_error": "We have no test on magnets or on bands as narrow as its holes', whose masses depend strongly on the functional, and whose real carriers often hop as small polarons."}, "notes": ["A carrier's mass is the harmonic mean over directions.", "The distance to the next band is the least at one k-point, among the states within 0.1 eV of the edge.", "A density-of-states mass is that of one band with both spins which would hold as many carriers.", "Spin–orbit coupling on its heavy atoms can change the masses markedly.", "Spin–orbit coupling splits a degenerate valence top, and can make the holes' density-of-states mass lighter.", "The moments are held in their order, which a real crystal may have lost at 300 K. Another order, even of nearly the same energy, can halve or double a heavy mass.", "Values are capped at 50 mₑ. A heavier mass is only rough, and the interpolation's noise can make it far too light.", "r²SCAN+rVV10 puts europium's filled 4f states too high, so the holes here may be theirs where a real crystal's aren't.", "The remaining notes are on the crystal's structure and ground state.", "r²SCAN can make the volume of a compound of divalent Eu 5% too small.", "r²SCAN puts europium's filled 4f states too high, so the real gap may be much wider than r²SCAN's.", "r²SCAN+rVV10 can choose the wrong magnetic order, or give one to a crystal that really has none."], "caution": "Some of these results are doubtful; see the notes after them.", "values": {"electron_mass_mₑ": 0.46, "electron_masses_by_direction_mₑ": {"in the ab plane": 0.45, "along c": 0.48}, "electron_density_of_states_mass_mₑ": 0.31, "effective_density_of_conduction_states_at_300_K_per_cm3": 4.3e+18, "conduction_bottom_at": "Γ", "distance_to_the_next_conduction_band_of_its_spin_eV": 0.15, "distance_to_the_conduction_bottom_of_the_other_spin_eV": 0.06, "hole_mass_mₑ": 20, "hole_masses_by_direction_mₑ": {"in the ab plane": 14, "along c": "over 50"}, "hole_density_of_states_mass_mₑ": 18, "effective_density_of_valence_states_at_300_K_per_cm3": 2e+21, "valence_top_at": "Γ", "distance_to_the_next_valence_band_of_its_spin_eV": 0.0, "distance_to_the_valence_top_of_the_other_spin_eV": "over 3"}, "structure": {"cell": {"a": 5.51, "c": 16.507}, "sites": [["Rb", "4e", 0, 0, 0.3609], ["Eu", "2a", 0, 0, 0], ["Cl", "4c", 0, 0.5, 0], ["Cl", "4e", 0, 0, 0.17]], "relaxed_in": "r²SCAN+rVV10", "starting_structure": "a calculated one from the Open Quantum Materials Database"}, "ground_state": {"method": "r²SCAN+rVV10", "program": "dft", "energy_above_hull_meV_per_atom": 81, "magnetic_order": "ferromagnetic", "kind_of_order_is_decided_in_this_method": false}, "notes_on_the_results": {"notes": ["Holes, whose edge lies at Γ: 13.6 mₑ in the ab plane and 2400 along c, with a harmonic mean of 20.4. Their density-of-states mass, that of one band with both spins which would hold as many carriers as all their valleys do, is 18.2 mₑ. Three bands of one spin meet at the edge, to within 5 meV. The other spin's edge lies about 4.49 eV lower.", "The gap of these bands, 0.77 eV, is well under HSE06's, 2.69, so their edges may be other states than the real ones, or have other shapes.", "The remaining notes are on the crystal's structure and ground state.", "The magnetic order is undecided, since the lowest states are too close to rank with confidence."]}, "run_times": {"this_property": ["r²SCAN+rVV10 single point with band energies, 5 runs (7 atoms, 200 k-points, spin-polarised): from 8 s (bands at 30 k-points) to 38 s (bands at 320 k-points) on 16 vCPUs (Intel Xeon), summing to 2.0 min.", "r²SCAN+rVV10 single point with band energies, 2 runs (7 atoms, 200 k-points, spin-polarised): 23 s (bands at 3 k-points) and 31 s (bands at 1 k-point) on 4 vCPUs (Intel Xeon).", "BoltzTraP2, band interpolation and Boltzmann transport (7 atoms, 10 bands, 200 irreducible k-points): 11 s on 4 vCPUs (AMD EPYC).", "Together these used 36 vCPU-minutes."]}}